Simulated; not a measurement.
{"formula": "C4H5N9Zn", "space_group": "P2_1/c", "property": "point defect", "of": {"defect": "H vacancy", "site": ["H", "4e", 0.1506, 0.6304, 0.7458]}, "method": {"name": "r²SCAN+rVV10 supercell at one k-point, searched from several starting structures in PBEsol, corrected for its size, and set against HSE06's band edges", "program": "VASP 6.6.1, with our DFT code for the band edges and the permittivity, and pydefect 0.10.1 for the correction"}, "notes": ["Charges from +3 to −1 were calculated, in a supercell of 152 atoms whose images lie 10.2 Å apart. There, at one mean-value k-point, away from Γ, VASP relaxed eleven defect structures with PBEsol, and then, with r²SCAN+rVV10, the best at each charge that the defect held. A relaxation stops, often at its first step in the second functional, once it is predicted to gain under 4 meV more in the first or 8 meV in the second, and that gain is counted. One that runs out of steps may have up to 50 meV left. The size correction (after Kumagai and Oba) uses a static permittivity of 3.1 to 3.7 by axis. Of three sites it is on the one that is lowest at a charge of +1, by 0.29 and 0.58 eV in PBEsol. Its other charges were started only there, and on another site its levels may differ. Of the five sites that H has, only three were calculated.", "The remaining notes are on the crystal's structure and ground state.", "The gap in r²SCAN+rVV10 is typically 20 to 30% too narrow, by our tests."], "caution": "Some of these results are doubtful; see the notes after them.", "structure": {"cell": {"a": 7.669, "b": 13.681, "c": 10.192, "beta": 129.6}, "sites": [["Zn", "4e", 0.0185, 0.1363, 0.4586], ["C", "4e", 0.016, 0.7462, 0.7954], ["C", "4e", 0.2111, 0.6958, 0.8259], ["C", "4e", 0.4375, 0.571, 0.3167], ["C", "4e", 0.4578, 0.6633, 0.4025], ["N", "4e", 0.0784, 0.2287, 0.634], ["N", "4e", 0.0969, 0.1818, 0.3172], ["N", "4e", 0.246, 0.5472, 0.1635], ["N", "4e", 0.2548, 0.2085, 0.2075], ["N", "4e", 0.2819, 0.0418, 0.6305], ["N", "4e", 0.2647, 0.1548, 0.316], ["N", "4e", 0.3088, 0.7383, 0.2748], ["N", "4e", 0.4104, 0.5002, 0.6224], ["N", "4e", 0.4871, 0.0699, 0.7587], ["H", "4e", 0.1506, 0.6304, 0.7458], ["H", "4e", 0.3324, 0.671, 0.9583], ["H", "4e", 0.3954, 0.721, 0.7493], ["H", "4e", 0.3651, 0.1854, 0.0093], ["H", "4e", 0.4034, 0.6481, 0.477]], "relaxed_in": "r²SCAN+rVV10", "starting_structure": "a measured one from the Crystallography Open Database"}, "values": {"host_band_gap_eV": 5.62, "stable_charges": [1, 0, -1], "transition_levels": [{"charges": "+1/0", "above_valence_band_eV": 2.03, "below_conduction_band_eV": 3.59}, {"charges": "0/-1", "above_valence_band_eV": 4.16, "below_conduction_band_eV": 1.47}], "formation_energy_with_fermi_level_at_valence_band_top_eV": {"+1": -1.1, "0": 0.94, "-1": 5.09}, "formation_energy_with_fermi_level_in_mid_gap_eV": 0.94, "growth_for_these_energies": {"chemical_potentials_from_elements_at_0_K_eV": {"H": -0.58}, "in_equilibrium_with": ["the phases into which the crystal would decompose, in its place", "elemental C", "solid C₃H₆N₆"]}, "unpaired_electrons": {"+1": 0, "0": 1, "-1": 0}, "capture_of_a_carrier": {"charge_before": 1, "captures": "electron", "zero_phonon_line_eV": 3.59, "relaxation_energy_eV": 0.98, "mean_phonon_energy_meV": 136, "huang_rhys_factor": null, "classical_barrier_to_nonradiative_capture_eV": 1.72, "emission_peak_if_radiative_eV": 2.6, "emission_width_at_300_K_eV": 0.87}}, "ground_state": {"method": "r²SCAN+rVV10", "program": "our DFT code", "energy_above_hull_meV_per_atom": 242, "magnetic_order": "none"}, "notes_on_the_results": {"notes": ["Aligned by the mean electrostatic potential, HSE06's valence-band top lies 0.75 eV below r²SCAN+rVV10's, and its conduction-band bottom 0.57 eV above r²SCAN+rVV10's, whose gap is 4.31 eV with the supercell's settings. Unless it is said below, a deep level stays put while those edges move, so its depth changes by that edge's shift.", "At a charge of +1, one H atom nearby moves 1.7 Å, into the empty site (so that the vacancy is then on that atom's site), and then has 1 C at 1.09 Å. At a charge of 0, with one unpaired electron and 48% of the atoms' spin on one C, one H atom nearby moves 1.0 Å, to lie between two empty sites, and then has 1 C at 1.08 Å. At a charge of −1, its nearest C (at first 1.10 Å away) moves about 0.35 Å outwards.", "By these energies the crystal can't form from H₂ and N₂ at 1000 K and 1 bar (−0.71 eV for H and −1.03 eV for N), so, of the growths that its competing phases allow, the one that needs the least of those gases is taken, whether or not it is the best. These energies put the crystal 236 meV per atom above its competing phases of other formulas, so it is taken as level with them, which narrows the chemical potentials' range or fixes them.", "At a charge of +1 the defect can capture an electron from the conduction-band bottom, which frees 3.59 eV. The atoms then move, by 4.3 amu^½ Å in mass-weighted distance, and give 0.98 eV to phonons, so the emission peaks at 2.60 eV. Of that relaxation, 0.15 eV is the correction for the cell's size, mostly for the ions' polarisation beyond it. The motion and its forces are only those within the cell. By the forces that set off that motion, the phonons' mean energy is 136 meV, and so the Huang–Rhys factor is 7.2. That makes the band 0.86 eV wide at half its height in the cold, and 0.87 eV at 300 K. The two states' parabolas cross 1.7 eV up, which is the classical barrier to capture without light. Any error in HSE06's gap passes into these energies. Stiff modes rule the phonons' mean energy, and far softer ones the atoms' motion, so that Huang–Rhys factor can't be trusted. The electron is taken from its band's edge, though by this method it first traps itself in this crystal, by 0.63 eV, which would lower the zero-phonon line by as much. In our tests in GaN, this method's emission peaks were 0.15 to 0.9 eV too low.", "With the Fermi level less than 1.10 eV above the valence-band top, or less than 0.53 eV below the conduction-band bottom, its energy is below zero, so it would form until it had pushed the Fermi level back. No growth is in equilibrium with so unstable a crystal. Its own atoms' chemical potentials are on average 0.24 eV higher than those that are used, and one element's may be many times that, which would shift the formation energies, but not the levels.", "At a charge of +1 the vacancy has moved from the site that is named to a neighbouring one, which may be of another kind. Only the nearest neighbours are listed, so longer bonds may be left out. HSE06 often makes so wide a gap too narrow, by a few tenths of an eV or, in the widest, by over 2 eV, so levels may lie further from one edge or both than is given, and one just inside the true gap may be missed. The edges' error also passes into the formation energies of charged states, and of those with a shallow or localised carrier.", "The remaining notes are on the crystal's structure and ground state.", "Its volume ends 7% smaller than in the measured structure from which it began. The calculation leaves out thermal and zero-point expansion."], "on_the_method": {"known_error": "This sort of defect wasn't checked systematically, but donors' levels deeper than 0.1 eV were 0.4 eV from measured ones on average, and anion vacancies' 0.6 eV; formation energies were 0.5 eV off for Schottky and Frenkel pairs, nearly all in halides, and a like calculation of neutral oxygen vacancies was 0.8 eV off."}}, "run_times": {"this_property": ["Our DFT code, r²SCAN single point, 2 runs (76 atoms): 13 s (12 k-points) and 20 s (48 k-points) on 16 vCPUs (AMD EPYC).", "Our DFT code, r²SCAN single point with band energies, 3 runs (76 atoms): from 16 s (12 k-points, bands at 14 k-points) to 40 s (12 k-points, bands at 74 k-points) on 16 vCPUs (AMD EPYC), summing to 74 s.", "Our DFT code, HSE06 single point (76 atoms, 8 k-points): 3.3 min on 32 vCPUs (AMD EPYC).", "Our DFT code, r²SCAN DFPT Γ-point phonons, permittivity and Born charges with their ground state (76 atoms, 12 k-points, further k-points of its own for the field's response): 4.5 min on 16 vCPUs (AMD EPYC).", "pydefect, finite-size charge corrections, 11 runs: 2 to 3 s each on 4 vCPUs, summing to 23 s.", "Its runs, timed or not, include those on the perfect crystal, and any on an element, but not those behind its hull of competing phases."]}}